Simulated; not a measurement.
{"material": "amorphous ErTaO₄ on monolayer WS₂", "family": "amorphous insulators on monolayer channels", "design": {"channel": "WS2", "host": "Ta", "guest": "Er", "share": 0.5, "nitrogen": 0}, "what": "band alignment of amorphous ErTaO₄ and monolayer WS₂, as the mean of 16 stacks", "method": "A stack is periodic, with one perfect trigonal prismatic sheet of 12 formula units between the two faces of a film of the insulator. The film was melted and quenched alone by the learned potential PET-MAD, with every mass set to 25 u, and four hydrogens on each face, which extra anions balance (two H₂O in an oxide). Restraints kept it within 21 Å, the anions apart, and each hydrogen on an anion near its face. That potential, with D3's dispersion, laid the sheet on the film and set the stack's height. Then r²SCAN+rVV10 relaxed its atoms for up to about eight steps at Γ, and r²SCAN at one other k-point lined up the sheet and the film's middle by the potentials at their atoms. The insulator's edges are medians over 6 cells of the glass alone, which PET-MAD quenched and r²SCAN relaxed. They are from PBE0 with 1/ε∞ of exact exchange, in one snapshot of PET-MAD's zero-point and 300 K vibrations. The sheet is cut from the 2H crystal, as r²SCAN+rVV10 relaxes that. Its edges are the free sheet's in HSE06, each moved as spin–orbit coupling moves r²SCAN's. The code is our DFT code, but for the crystal, the spin–orbit shifts and the glass's ε∞, which are VASP's. The optical permittivity is from r²SCAN in VASP.", "check_against_measurements": {"summary": "This method failed its check, against 20 barriers for holes by photoemission on MoS₂ and WS₂ of one or more layers. A change of insulator was 1.31 eV off (root mean square), where 0.5 was allowed and predicting no change gives 1.28. The values were 1.0 eV off, and the worst, one each of TiO₂ and ZnO, 2.5 eV. Three changes of channel on silica were 0.95 eV off, against 0.57. Six conduction edges by internal photoemission were from 0.4 eV too low to 1.4 eV too high. These figures are from before hydrogen was tethered to the anions in the melt. The channel's gap, which the barrier for electrons subtracts, is unchecked, as are the density, the permittivity and the bonds.", "properties": {}}, "known_limit": "Where our DFT code holds a lanthanide's 4f shell in the core, it uses pslibrary's PAW files with an added f projector. That projector was set by agreement with VASP, so a repeat in VASP isn't wholly independent.", "caveats": ["The barriers rest on the dipoles of the film's faces, which the potential and the assumed amount of hydrogen set, and the standard errors leave that out. The potential feels no long-range field, and nothing keeps a film unpolarised. So a stack's barriers are for the film's middle, between faces whose own can differ by 2 eV. An insulator that is grown on a sheet may meet it quite differently, and its screening of the sheet's gap isn't included.", "A stack has a gap if r²SCAN gives it over 0.3 eV at its one k-point. The others are averaged in, and the mean is unsound if they are the majority.", "The learned potential treated Er as Y. DFT has Er with its 4f shell in the core, so the edges leave out any 4f levels.", "By our own rule, a cell is partly crystallised if its cations' strongest Bragg peak is over half a perfect crystal's. Glassy ones have 0.15 to 0.4 of it, and some lie between.", "The hybrid's gaps of these glasses can miss those of real films by about 2 eV either way. Silica's is 9.9 eV against a measured 8.9 (Afanas'ev and Stesmans, 2000).", "The quick quench leaves defects in some films, such as molecules of water, or silicon with under four anions."], "percent_of_stacks_with_a_gap": 100.0, "channel_gap_ev": 2.09, "values": {"electron_barrier_ev": 1.552, "hole_barrier_ev": 2.058, "insulator_gap_ev": 5.699, "density_g_cm3": 8.089, "optical_permittivity": 3.866}, "standard_errors_of_sampling": {"electron_barrier_ev": 0.11, "hole_barrier_ev": 0.094, "insulator_gap_ev": 0.087, "density_g_cm3": 0.057, "optical_permittivity": 0.036}, "standard_deviation_between_stacks_ev": 0.357, "with_the_glass_edges_from": {"r2scan": {"electron_barrier_ev": 0.961, "hole_barrier_ev": 1.163}, "hse06": {"electron_barrier_ev": 1.378, "hole_barrier_ev": 1.848}, "dielectric_dependent_pbe0_at_rest": {"electron_barrier_ev": 1.772, "hole_barrier_ev": 2.269}}, "partly_crystallised_but_counted_with_the_rest": {"stacks": "0 of 16", "cells_of_the_glass": "0 of 6"}, "estimate_for_four_sheets": {"how": "No such stack was calculated. Four free sheets' edges are placed by the potentials at their outermost sheet's atoms, in the monolayer's line-up. They are from a 6×6 k-mesh, which can widen the gap by about 0.1 eV.", "electron_barrier_ev": 1.587, "hole_barrier_ev": 2.439, "channel_gap_ev": 1.674}, "definitions": "The barrier for holes is the channel's valence edge less the insulator's, and that for electrons is the insulator's conduction edge less the channel's. By our own rule, the glass's valence edge passes over one filled level for every 20 anions, which in oxides usually puts it 0.2 to 0.7 eV under the highest, and with nitrogen can put it further. Its conduction edge passes over up to as many empty levels that are spread over fewer than ten atoms.", "run_times": ["r²SCAN and HSE06 on the channel in our DFT code, 2 runs (3 to 12 atoms): 22 to 28 s each on 16 vCPUs (AMD EPYC, Intel Xeon).", "melt, quench and vibrations of the glass with PET-MAD, 6 runs (96 atoms): 819 to 1,031 s each on 4 vCPUs (Intel Xeon).", "r²SCAN relaxation of the glass in our DFT code, 6 runs (96 atoms): 144 to 791 s each on 16 vCPUs (AMD EPYC, Intel Xeon).", "levels of the glass in our DFT code, once with HSE06 and twice with dielectric-dependent PBE0, 6 runs (96 atoms): 209 to 1,172 s each on 16 vCPUs (AMD EPYC, Intel Xeon).", "melt and quench of the film with PET-MAD, 16 runs (120 atoms): 681 to 2,093 s each on 4 vCPUs (AMD EPYC, Intel Xeon).", "relaxation of the sheet on the film with PET-MAD and D3, 16 runs (156 atoms): 253 to 636 s each on 4 vCPUs (AMD EPYC, Intel Xeon).", "r²SCAN+rVV10 relaxation of the stack in our DFT code, 16 runs (156 atoms): 68 to 209 s each on 16 vCPUs (AMD EPYC, Intel Xeon)."]}